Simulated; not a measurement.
{"formula": "Sr3PtSn2", "space_group": "Pnma", "property": "orbital make-up of the electronic states", "method": {"name": "r²SCAN, with Löwdin's projections of the states", "program": "our DFT code", "known_error": "In our tests on 61 crystals, our DFT code and VASP agreed within 0.05 eV on a centre and 1 point on a share nine times in ten, but another choice of orbitals often changes a share by 10 to 60% of itself, and typically moves a centre by 0.1 eV, or by 0.3 for an early metal's d and 0.7 for a metal's p."}, "notes": ["Our DFT code projects the states on free atoms' orbitals, made orthogonal by Löwdin's method, and our own script averages over energy, so counts and shares are approximate.", "A shell's centre is the mean energy of the middle 80% of its filled states, over all its element's atoms, and its marks are the means around their 10% and 90% points. Its count includes its share of the bonds, so a formally empty shell has one too.", "Energies are from the Fermi level, and states are counted down to −12 eV, or −17 for Sn 5s and Sn 5p. A shell may have gaps between its marks, so its centre is a mean and needn't be a level. Weight in a distant band can pull a mark far out, and the centre too.", "Densities of states are of both spins, and are converged to about 5%, except beside narrow peaks and in dips. Those at the Fermi level are averaged over about 0.1 eV, so beside a steep edge they take in its tail.", "The rest of the states lies in shells that aren't named, such as most elements' outer s, or in no orbital, as between the atoms. Most metals' empty p shells aren't projected on, so their neighbours' counts and shares take in part of that weight.", "The empty d shell of Sr is projected on for the shares, and not for the counts.", "The d shell of Sr is wide enough to take in part of the neighbours' states, so its weight at the Fermi level can be too high.", "These states are calculated without spin–orbit coupling, which would split Pt 5d and Sn 5p."], "structure": {"cell": {"a": 13.022, "b": 4.714, "c": 12.882}, "sites": [["Sr", "4c", 0.0613, 0.25, 0.1194], ["Sr", "4c", 0.2155, 0.25, 0.7979], ["Sr", "4c", 0.3905, 0.25, 0.0504], ["Pt", "4c", 0.1223, 0.25, 0.3643], ["Sn", "4c", 0.2919, 0.25, 0.4893], ["Sn", "4c", 0.4701, 0.25, 0.8037]], "relaxed_in": "r²SCAN", "starting_structure": "a calculated one from the Alexandria database"}, "values": {"filled_shells": {"Pt 5d": {"electrons_per_atom": 9.3, "centre_eV": -2.98, "lower_mark_eV": -3.6, "upper_mark_eV": -1.8}, "Sn 5s": {"electrons_per_atom": 1.7, "centre_eV": -7.05, "lower_mark_eV": -7.9, "upper_mark_eV": -3.7}, "Sn 5p": {"electrons_per_atom": 3.8, "centre_eV": -1.53, "lower_mark_eV": -3.6, "upper_mark_eV": -0.3}}, "states_at_the_fermi_level_per_eV_per_atom": 0.73, "mean_states_per_eV_per_atom_in_ranges_from_the_fermi_level": {"−1.5 to 0 eV": 0.71, "−0.3 to 0 eV": 0.66, "0 to 0.3 eV": 0.7, "0 to 1.5 eV": 0.48}, "shares_at_the_fermi_level_percent": {"Sn 5p": 52, "Sr 4d": 30, "Pt 5d": 11, "Sn 5s": 1, "the rest": 6}, "states_at_the_fermi_level_per_eV_per_atom_of_its_element": {"Sr 4d": 0.43, "Pt 5d": 0.5, "Sn 5s": 0.013, "Sn 5p": 1.14}}, "ground_state": {"method": "r²SCAN", "program": "our DFT code", "energy_above_hull_meV_per_atom": 60, "magnetic_order": "none"}, "notes_on_the_results": {"notes": ["Within 1.5 eV of the Fermi level the density of states, per eV and atom and averaged over about 0.1 eV, is highest (0.94) at −0.85 eV. It stays above half of that from −1.58 to +0.28 eV, which reaches beyond those 1.5 eV. Within 1.5 eV of the Fermi level it is lowest (0.19) at +0.50 eV."]}, "run_times": {"this_property": ["Our DFT code, r²SCAN single point with density of states, 2 runs (24 atoms, 72 k-points, 350-point k-mesh for the density of states): 1.7 to 2.8 min each on 16 vCPUs (Intel Xeon).", "Of these, the runs added for the analysis of the shells (methods run: r²SCAN) used 27 vCPU-minutes.", "Of these, the runs added for the analysis of the Fermi level (methods run: r²SCAN) used 44 vCPU-minutes.", "A calculation may also rest on runs that weren't added for it."]}}